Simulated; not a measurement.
{"formula": "La3NiAlS7", "space_group": "P6_3", "property": "vacancy", "of": {"defect": "S vacancy", "site": ["S", "6c", 0.0875, 0.2227, 0.5644], "charge": 0}, "method": {"name": "r²SCAN supercell, relaxed in a fixed cell", "program": "dft", "known_error": "In 25 pure metals the vacancy's energy was 0.3 eV from the measured one on average and up to 1.1 eV off, and five vacancies other than O's in compounds with a gap were 0.2 to 1.1 eV too low; no alloy or metallic compound was checked, and of magnetic compounds only two oxides, whose O vacancies were 0.3 and 0.9 eV too high."}, "notes": ["It is in an antiferromagnetic supercell of 72 atoms that repeats every 11.8 Å.", "In the compound the chemical potential of S is at most its element's, and wherever it is lower, the vacancy costs less by as much.", "Only the neutral defect was calculated, though in a crystal with a gap a charged one may cost less.", "An element's sites are numbered in the order in which the structure lists them.", "The remaining notes are on the crystal's structure and ground state.", "r²SCAN can choose the wrong magnetic order, or give one to a crystal that really has none."], "caution": "The crystal's structure or ground state is in some doubt; see the notes after the results.", "structure": {"cell": {"a": 10.134, "c": 6.13}, "sites": [["La", "6c", 0.1439, 0.3736, 0], ["Ni", "2a", 0, 0, 0.3053], ["Al", "2b", "1/3", "2/3", 0.4229], ["S", "2b", "1/3", "2/3", 0.7846], ["S", "6c", 0.0875, 0.2227, 0.5644], ["S", "6c", 0.0999, 0.579, 0.2793]], "relaxed_in": "r²SCAN", "starting_structure": "a calculated one from the Materials Project"}, "values": {"formation_energy_with_its_atom_put_in_its_element_eV": 2.89, "the_same_with_no_atom_moved_eV": 3.23, "element_as": "orthorhombic S₈ (space group Fddd)", "change_of_net_moment_muB": 0.0}, "ground_state": {"method": "r²SCAN", "program": "dft", "energy_above_hull_meV_per_atom": 0, "magnetic_order": "antiferromagnetic"}, "notes_on_the_results": {"notes": ["Of the sites that DFT relaxed, the cheapest is S2.", "Relaxing moves the nearest atoms: 2 Ni by 0.04 Å outwards on average; 2 La by 0.02 Å outwards.", "The crystal's gap in r²SCAN is 1.68 eV, and the vacancy leaves 4.0 electrons in it, about 0.5 eV above the valence band, and 2.0 electrons in it, about 1.1 eV above the valence band. Further filled levels lie up to about 0.2 eV above the valence band.", "A learned potential (PET-OMat) gave DFT its first guesses, and found no other low minimum by pushing the atoms around this vacancy. Also relaxed: S3 from its first guess, 0.43 eV higher (its largest move is Al's 1.11 Å, its shortest new contact is Al–S at 2.28 Å and its highest filled level lies about 1.4 eV above the valence band); S3 from the undistorted crystal, 1.01 eV higher (its largest move is Al's 0.38 Å and its highest filled level lies about 1.0 eV above the valence band). A further site was relaxed only with that potential, which puts S1 higher, though it can misrank them.", "The remaining notes are on the crystal's structure and ground state.", "Without a U, the gap in r²SCAN of a compound with moments on an open d shell can be several times too narrow."]}, "run_times": {"this_property": ["The learned potential PET-OMat, relaxations of a supercell with a vacancy (71 atoms, 3 defect positions): 34 s on 16 vCPUs (Intel Xeon).", "r²SCAN relaxation in a fixed cell, 4 runs (4 k-points, spin-polarised): from 61 s (72 atoms, 5 steps) to 1.7 min (71 atoms, 7 steps) on 16 vCPUs (AMD EPYC), summing to 5.2 min.", "r²SCAN single point, 4 runs (spin-polarised): from 29 s (24 atoms, 81 k-points) to 3.0 min (71 atoms, 3×3×3 k-mesh) on 16 vCPUs (AMD EPYC), summing to 4.9 min.", "r²SCAN single point (24 atoms, 12 k-points, spin-polarised): 28 s on 4 vCPUs (AMD EPYC).", "Together these used 2.9 vCPU-hours.", "Its runs, timed or not, include those on the perfect crystal, but not any shared ones behind its element's energy."]}}